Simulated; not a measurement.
{"material": "amorphous SiO₂/largely crystalline HfO₂ with an oxide layer of 50% Ra and 50% Zr", "family": "dipole layers between amorphous silica and largely crystalline hafnia", "design": {"dopant": "Zr", "codopant": "Ra", "share": 50}, "added_cations_1e14_per_cm2": {"Ra": 3.63, "Zr": 3.63}, "method": "Learned potentials made this structure. NEP89 quenched the two films, and PET-MAD relaxed them, and then, with every mass set to 25 u, melted the middle of the stack at 5000 K, held it at 3200 K for 4.5 ps, cooled it to 1400 K in 9 ps and then to 100 K, and relaxed it. r²SCAN at 500 eV (PAW, Γ point, dipole correction) then relaxed it for up to 12 steps, towards 0.12 eV/Å. Atoms tagged 0 stayed where the potentials put them, and those tagged 2 moved as one body. The undoped stacks' and crystalline oxides' values were calculated beforehand in the DFT code, with the same PAW files. A threshold shift is the vacuum step of a blank, which is the same stack with a layer of HfO₂, less this stack's.", "check_against_measurements": "This method missed its check: for six elements, differences between mean shifts were 0.32 V off, where 0.25 was allowed and predicting no change gives 0.44. That supports a large change's direction, and not its size. The other quantities are unchecked. No measured shift was compared for Ra. No measured shift was compared for Zr.", "limits": "There is no silicon channel, gate metal or fixed charge, and the layer was put at the interface by hand. The potentials have no explicit long-range electrostatics. PET-MAD's energies favour large dipoles more than r²SCAN's do, so it probably exaggerates differences between layers. The slab's free faces can set its gap. The melt's height is fixed by an assumed volume for each oxide, which the added thickness mostly repeats.", "note": "This is one small glass. Its step scatters from glass to glass by 0.6 to 1.2 V, depending on the layer, so only the mean of many is a prediction. A state's shares are as the DFT code divides it among the atoms, and another division would give other shares.", "zero_of_the_shifts": "The blank only adds HfO₂ to HfO₂, which should shift nothing, yet its vacuum step lies 0.26 ± 0.05 V from that of the stack with no layer, for an unknown cause. So the zero of these shifts is unsure by about that much, and those from the blank were mostly more negative than the measured ones.", "threshold_shift_of_all_cells_V": {"mean": -0.737, "standard_error": 0.071, "cells": 128, "mean_from_the_stack_with_no_layer": -0.472}, "r2SCAN": {"vacuum_step_hafnia_less_silica_eV": -1.687, "slab_gap_eV": 3.146, "highest_filled_state_shares": {"O": 0.94, "Si": 0.05, "Hf": 0.0, "Ra": 0.0, "Zr": 0.0}, "lowest_empty_state_shares": {"O": 0.42, "Si": 0.0, "Hf": 0.56, "Ra": 0.01, "Zr": 0.01}, "threshold_shift_V": 0.042, "largest_force_left_eV_per_angstrom": 0.101, "dopants": {"Ra": {"effective_coordination_number": 5.97, "oxygen_bond_angstrom": 2.794, "share_of_its_oxygens_on_Si": 0.42, "share_of_its_oxygens_on_Hf": 0.5}, "Zr": {"effective_coordination_number": 5.13, "oxygen_bond_angstrom": 2.072, "share_of_its_oxygens_on_Si": 0.28, "share_of_its_oxygens_on_Hf": 0.56}}, "Si_O_Si_bridges": 44, "oxygens_on_one_Si": 8, "O_O_bonds": 0}, "structure_from_the_learned_potentials": {"cell_angstrom": [10.5, 10.5, 30.0], "elements": "O O O O O O Si Si Si O O O Si O Si Si Si Si O O O O O Si O O O Si O O Si O O O Si O O O Si O O Si O O O O O Si Si O Si O O O O O Si O O Si O Si O Si Si Si O O Si O O O O Hf Hf O Hf Hf O O Hf O O O Hf O O O O O O O Hf O Hf O O O O O Hf Hf O O O Hf Hf Hf O Hf O Hf O O O Hf O Hf O O O O O Hf O O O O O Hf O O Hf O Hf O O O Hf O O Hf Hf O O O Ra O O O O Zr Ra O Zr O O Zr O O Ra O Ra Zr", "tags": "11001100000011010001100001110101101101101100000100001011100001010101011112222112122221212122212121222122211211112112121221211112221211111111221211111111111111111111", "positions_angstrom": [[4.52, 8.507, 14.612], [3.58, 6.172, 15.517], [2.245, 6.961, 6.119], [9.739, 0.756, 5.333], [9.44, 1.262, 9.584], [7.142, 10.25, 10.112], [4.377, 3.445, 6.901], [8.325, 4.834, 6.681], [2.793, 5.748, 7.048], [3.972, 4.904, 6.268], [1.731, 2.239, 8.971], [9.006, 8.667, 5.66], [4.026, 0.71, 12.048], [0.713, 9.086, 12.448], [6.05, 4.673, 8.909], [8.298, 0.765, 10.65], [5.438, 9.182, 6.737], [8.047, 7.608, 6.458], [8.058, 1.578, 7.103], [3.177, 2.038, 11.926], [4.205, 7.896, 10.64], [2.16, 9.079, 7.87], [0.265, 2.458, 6.909], [9.608, 6.411, 8.692], [4.755, 3.789, 8.461], [6.992, 3.842, 9.904], [5.026, 6.214, 13.231], [0.194, 10.139, 11.377], [3.973, 8.956, 6.062], [8.512, 4.369, 11.975], [6.451, 1.424, 6.981], [7.599, 1.944, 11.532], [3.442, 4.251, 13.386], [10.213, 9.863, 7.54], [9.962, 4.646, 11.236], [10.303, 3.532, 10.107], [1.187, 9.284, 5.462], [5.717, 6.138, 9.45], [4.521, 4.885, 12.354], [9.506, 5.06, 7.794], [9.677, 5.987, 10.289], [3.955, 7.03, 14.236], [5.422, 9.258, 8.38], [1.712, 4.614, 7.519], [3.032, 2.526, 6.787], [6.487, 8.022, 6.331], [5.645, 2.652, 6.269], [4.154, 6.557, 9.832], [9.346, 2.083, 6.243], [3.34, 6.514, 8.36], [2.411, 8.58, 6.334], [6.914, 4.845, 7.528], [5.324, 0.672, 13.063], [8.411, 7.38, 8.066], [0.608, 9.548, 9.957], [9.098, 10.243, 11.642], [0.375, 2.055, 9.94], [0.404, 7.352, 8.463], [8.251, 6.157, 5.744], [1.647, 2.975, 7.542], [6.047, 0.08, 6.177], [2.088, 8.836, 13.234], [5.942, 1.275, 8.514], [7.224, 3.544, 11.458], [10.173, 9.781, 5.919], [5.673, 10.48, 9.399], [8.738, 3.546, 5.759], [4.624, 0.224, 10.59], [0.667, 8.96, 8.484], [3.857, 5.288, 10.929], [1.019, 3.295, 15.15], [5.854, 3.918, 12.252], [9.178, 4.613, 17.263], [2.096, 4.422, 23.135], [9.094, 4.416, 23.141], [0.345, 0.28, 22.843], [0.35, 7.005, 24.236], [7.259, 2.502, 20.548], [5.582, 1.395, 20.9], [7.348, 5.531, 22.856], [0.438, 2.499, 20.502], [7.348, 0.282, 22.85], [5.599, 5.861, 24.667], [0.329, 3.002, 22.652], [3.846, 1.752, 24.236], [5.909, 4.45, 17.65], [2.095, 0.612, 24.653], [9.168, 2.048, 16.929], [5.593, 3.05, 24.621], [2.131, 9.368, 20.957], [2.105, 8.305, 24.599], [3.864, 8.254, 22.648], [0.341, 1.753, 24.235], [1.782, 9.208, 14.773], [3.855, 7.007, 24.236], [7.094, 9.44, 18.917], [9.1, 8.302, 24.613], [2.648, 7.317, 13.233], [2.101, 5.865, 24.659], [2.088, 3.052, 24.602], [5.6, 9.667, 23.132], [0.291, 8.21, 20.516], [9.096, 0.607, 24.661], [3.849, 0.282, 22.841], [5.605, 8.303, 24.611], [9.089, 5.681, 19.077], [7.53, 3.22, 17.301], [5.599, 4.416, 23.144], [6.866, 1.758, 18.643], [5.784, 5.451, 19.372], [2.322, 3.98, 20.876], [5.508, 0.082, 19.29], [5.591, 0.607, 24.659], [9.097, 1.844, 20.652], [1.997, 6.903, 20.819], [7.344, 1.753, 24.243], [5.409, 4.007, 20.804], [9.096, 9.666, 23.134], [6.795, 2.82, 15.527], [9.103, 5.86, 24.665], [3.854, 3.003, 22.655], [9.099, 6.869, 20.728], [3.852, 5.529, 22.851], [6.485, 1.024, 14.707], [5.257, 0.444, 16.113], [5.664, 6.923, 20.797], [0.581, 9.387, 18.869], [9.087, 3.05, 24.619], [7.342, 3.0, 22.658], [2.098, 9.671, 23.128], [7.704, 4.216, 19.599], [0.346, 5.528, 22.85], [3.83, 7.903, 20.583], [0.343, 6.744, 18.821], [3.85, 2.501, 20.653], [3.9, 9.238, 19.02], [3.93, 1.482, 18.904], [9.094, 9.363, 21.008], [1.843, 5.377, 19.509], [7.868, 10.279, 14.832], [0.344, 8.253, 22.65], [7.352, 7.007, 24.243], [7.396, 8.163, 20.494], [7.354, 8.251, 22.653], [0.744, 1.223, 11.355], [2.471, 10.354, 17.036], [3.915, 3.684, 16.197], [2.909, 1.618, 14.55], [3.156, 9.936, 12.648], [2.131, 1.412, 20.824], [3.806, 6.132, 19.132], [3.453, 10.418, 15.333], [6.133, 8.499, 12.181], [10.469, 4.356, 19.905], [0.289, 3.265, 16.963], [7.346, 6.733, 18.84], [1.766, 4.584, 17.661], [2.184, 0.128, 19.06], [0.63, 4.372, 12.321], [0.92, 1.934, 18.568], [1.92, 7.583, 16.829], [5.57, 9.39, 20.996], [8.971, 10.025, 17.194], [1.916, 3.009, 13.268]]}, "structure_after_r2SCAN": {"cell_angstrom": [10.5, 10.5, 30.0], "elements": "O O O O O O Si Si Si O O O Si O Si Si Si Si O O O O O Si O O O Si O O Si O O O Si O O O Si O O Si O O O O O Si Si O Si O O O O O Si O O Si O Si O Si Si Si O O Si O O O O Hf Hf O Hf Hf O O Hf O O O Hf O O O O O O O Hf O Hf O O O O O Hf Hf O O O Hf Hf Hf O Hf O Hf O O O Hf O Hf O O O O O Hf O O O O O Hf O O Hf O Hf O O O Hf O O Hf Hf O O O Ra O O O O Zr Ra O Zr O O Zr O O Ra O Ra Zr", "tags": "11001100000011010001100001110101101101101100000100001011100001010101011112222112122221212122212121222122211211112112121221211112221211111111221211111111111111111111", "positions_angstrom": [[4.616, 8.716, 14.48], [3.829, 6.359, 15.432], [2.245, 6.961, 6.119], [9.739, 0.756, 5.333], [9.402, 1.344, 9.581], [7.099, 10.318, 10.154], [4.377, 3.445, 6.901], [8.325, 4.834, 6.681], [2.793, 5.748, 7.048], [3.972, 4.904, 6.268], [1.731, 2.239, 8.971], [9.006, 8.667, 5.66], [3.985, 0.836, 11.97], [0.672, 9.149, 12.502], [6.05, 4.673, 8.909], [8.274, 0.832, 10.652], [5.438, 9.182, 6.737], [8.047, 7.608, 6.458], [8.058, 1.578, 7.103], [3.16, 2.191, 11.849], [4.352, 8.004, 10.59], [2.16, 9.079, 7.87], [0.265, 2.458, 6.909], [9.608, 6.411, 8.692], [4.755, 3.789, 8.461], [7.019, 3.845, 9.887], [5.108, 6.437, 13.088], [0.176, 10.159, 11.377], [3.973, 8.956, 6.062], [8.545, 4.43, 11.972], [6.451, 1.424, 6.981], [7.614, 2.012, 11.589], [3.557, 4.436, 13.368], [10.213, 9.863, 7.54], [9.993, 4.713, 11.237], [10.355, 3.571, 10.146], [1.187, 9.284, 5.462], [5.749, 6.15, 9.415], [4.592, 5.071, 12.308], [9.506, 5.06, 7.794], [9.65, 6.032, 10.287], [4.057, 7.224, 14.131], [5.422, 9.258, 8.38], [1.712, 4.614, 7.519], [3.032, 2.526, 6.787], [6.487, 8.022, 6.331], [5.645, 2.652, 6.269], [4.215, 6.658, 9.807], [9.346, 2.083, 6.243], [3.34, 6.514, 8.36], [2.411, 8.58, 6.334], [6.914, 4.845, 7.528], [5.273, 0.822, 12.996], [8.411, 7.38, 8.066], [0.563, 9.518, 9.967], [9.075, 10.293, 11.627], [0.375, 2.08, 9.942], [0.404, 7.352, 8.463], [8.251, 6.157, 5.744], [1.647, 2.975, 7.542], [6.047, 0.08, 6.177], [2.086, 8.986, 13.261], [5.942, 1.275, 8.514], [7.253, 3.617, 11.45], [10.173, 9.781, 5.919], [5.632, 10.485, 9.404], [8.738, 3.546, 5.759], [4.548, 0.32, 10.527], [0.667, 8.96, 8.484], [3.878, 5.395, 10.896], [1.166, 3.563, 15.099], [5.911, 4.071, 12.236], [9.412, 4.854, 17.204], [2.419, 4.712, 23.031], [9.416, 4.706, 23.037], [0.667, 0.571, 22.739], [0.672, 7.296, 24.132], [7.55, 2.806, 20.439], [5.886, 1.673, 20.814], [7.67, 5.821, 22.752], [0.749, 2.785, 20.427], [7.67, 0.572, 22.746], [5.921, 6.152, 24.563], [0.651, 3.292, 22.548], [4.168, 2.043, 24.132], [6.224, 4.715, 17.564], [2.417, 0.903, 24.549], [9.437, 2.282, 16.819], [5.916, 3.34, 24.516], [2.448, 9.661, 20.853], [2.427, 8.596, 24.495], [4.186, 8.545, 22.544], [0.663, 2.044, 24.131], [1.858, 9.419, 14.794], [4.177, 7.298, 24.132], [7.429, 9.752, 18.789], [9.423, 8.593, 24.509], [2.676, 7.483, 13.237], [2.423, 6.156, 24.555], [2.41, 3.342, 24.498], [5.922, 9.957, 23.028], [0.603, 8.502, 20.394], [9.419, 0.898, 24.557], [4.172, 0.572, 22.737], [5.927, 8.594, 24.507], [9.39, 5.963, 18.995], [7.802, 3.456, 17.142], [5.922, 4.707, 23.04], [7.153, 2.067, 18.548], [6.11, 5.742, 19.264], [2.62, 4.26, 20.792], [5.83, 0.365, 19.179], [5.914, 0.897, 24.555], [9.396, 2.194, 20.618], [2.307, 7.199, 20.723], [7.666, 2.044, 24.139], [5.707, 4.291, 20.703], [9.418, 9.957, 23.03], [7.058, 3.043, 15.382], [9.425, 6.15, 24.561], [4.176, 3.293, 22.551], [9.401, 7.163, 20.631], [4.174, 5.82, 22.747], [6.593, 1.315, 14.479], [5.39, 0.79, 15.909], [5.995, 7.217, 20.695], [0.86, 9.686, 18.765], [9.41, 3.341, 24.515], [7.664, 3.29, 22.554], [2.42, 9.961, 23.024], [8.002, 4.563, 19.614], [0.668, 5.818, 22.746], [4.147, 8.18, 20.474], [0.647, 7.014, 18.731], [4.161, 2.772, 20.558], [4.222, 9.506, 18.912], [4.242, 1.777, 18.806], [9.413, 9.653, 20.92], [2.139, 5.652, 19.426], [7.873, 10.466, 14.554], [0.666, 8.543, 22.546], [7.674, 7.297, 24.138], [7.712, 8.468, 20.365], [7.676, 8.542, 22.549], [0.741, 1.22, 11.317], [2.778, 10.673, 16.953], [4.178, 3.856, 16.121], [2.961, 1.846, 14.475], [3.07, 10.125, 12.614], [2.448, 1.695, 20.745], [4.114, 6.424, 19.061], [3.605, 10.662, 15.161], [6.471, 8.651, 12.343], [10.767, 4.637, 19.836], [0.53, 3.523, 16.928], [7.663, 7.033, 18.725], [2.072, 4.791, 17.622], [2.461, 0.432, 18.944], [0.664, 4.563, 12.315], [1.184, 2.179, 18.513], [2.46, 7.893, 16.921], [5.901, 9.681, 20.887], [9.296, 10.221, 16.869], [2.017, 3.234, 13.237]]}, "run_times": ["melt and quench of 2 cells with the learned potential PET-MAD, 64 runs (164 atoms): 1,951 to 5,797 s each on 4 vCPUs (AMD EPYC, Intel Xeon).", "r²SCAN relaxation, 128 runs (164 atoms): 260 to 1,866 s each on 16 vCPUs (AMD EPYC, Intel Xeon).", "HSE06 single point, 4 runs (164 atoms): 632 to 1,075 s each on 16 vCPUs (AMD EPYC, Intel Xeon)."]}